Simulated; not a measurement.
{"formula": "LaAgOS", "space_group": "P4/nmm", "property": "point defect", "of": {"defect": "S vacancy"}, "method": {"name": "HSE06 supercell at one k-point, with the atoms held where r²SCAN left them after a search in PBEsol, and corrected for its size", "program": "VASP 6.6.1, with our DFT code for the band gap and the permittivities, and pydefect 0.10.1 for the correction", "known_error": "Seven anion vacancies' levels were 0.5 eV from measured ones on average."}, "notes": ["Charges from +2 to 0 were calculated, in a supercell of 64 atoms whose images lie 11.5 Å apart. There, at one mean-value k-point, away from Γ, VASP relaxed six defect structures with PBEsol, and then, with r²SCAN, the best at each charge that the defect held. A relaxation stops, often at its first step in the second functional, once it is predicted to gain under 4 meV more in the first or 8 meV in the second, and that gain is counted. One that runs out of steps may have up to 50 meV left. The size correction (after Kumagai and Oba) uses a static permittivity of 16 to 32 by axis.", "The remaining notes are on the crystal's structure and ground state.", "r²SCAN puts Cu's and Ag's filled d levels too high, so such a compound's gap is typically 0.6 to 1.1 eV too narrow, and can close."], "caution": "Some of these results are doubtful; see the notes after them.", "structure": {"origin_choice": 2, "cell": {"a": 4.069, "c": 9.1}, "sites": [["Ag", "2a", 0.75, 0.25, 0], ["La", "2c", 0.25, 0.25, 0.3646], ["O", "2b", 0.75, 0.25, 0.5], ["S", "2c", 0.25, 0.25, 0.8081]], "relaxed_in": "r²SCAN", "starting_structure": "a measured one from the Crystallography Open Database"}, "values": {"host_band_gap_eV": 2.38, "stable_charges": [2, 1, 0], "further_charges_may_be_stable": true, "transition_levels": [{"charges": "+2/+1", "above_valence_band_eV": 0.88, "below_conduction_band_eV": 1.5}, {"charges": "+1/0", "above_valence_band_eV": 0.88, "below_conduction_band_eV": 1.49}]}, "ground_state": {"method": "r²SCAN", "program": "our DFT code", "energy_above_hull_meV_per_atom": 0, "magnetic_order": "none"}, "notes_on_the_results": {"notes": ["The perfect crystal gains by a distortion that a defect or a carrier set off in another calculation, so it is probably unstable at 0 K, and these numbers are for the undistorted form.", "VASP then ran HSE06 on three of the defect's structures and on the perfect cell, with the atoms held. Those are the states that were stable in r²SCAN or might become so, and the hybrid hasn't tested any other charge. The valence-band top is the perfect cell's highest level, moved by r²SCAN's step from its k-point to the true top, and the gap of 2.4 eV is HSE06's by our DFT code.", "As the Fermi level rises through the gap, the defect's charge goes from +2 to +1, then 0. (+2/+1) lies 0.88 eV above the valence-band top and 1.50 eV below the conduction-band bottom. (+1/0) lies 0.88 eV above the valence-band top and 1.49 eV below the conduction-band bottom. No negative state was found to be stable in the gap.", "Counting from the valence-band top, the study from r²SCAN's energies, in the same gap, has (+2/+1) at 0.84 eV; (+1/0) at 0.84 eV.", "At a charge of +2, its 4 nearest Ag (at first 2.68 Å away) move about 0.15 Å outwards. At a charge of +1, with one unpaired electron and 70% of the atoms' spin on four Ag and four S, its 4 nearest Ag (at first 2.68 Å away) move about 0.1 Å inwards. At a charge of 0, its 4 nearest Ag (at first 2.68 Å away) move about 0.2 Å inwards.", "No run was made at a negative charge, since the search stops where PBEsol shows no level of the defect's own for more electrons, so such a state isn't ruled out.", "The charge +1 is stable by only 0.01 eV, which is within this method's error, so it may not be stable at all."]}, "run_times": {"this_property": ["Our DFT code, r²SCAN single point (8 atoms, 64 k-points): 6 s on 4 vCPUs (AMD EPYC).", "Our DFT code, HSE06 single point (8 atoms, 64 k-points): 19 s on 16 vCPUs (AMD EPYC).", "Our DFT code, r²SCAN single point with band energies (8 atoms, 128 k-points, bands at 4 k-points): 9 s on 4 vCPUs (AMD EPYC).", "Our DFT code, r²SCAN DFPT Γ-point phonons, permittivity and Born charges with their ground state (8 atoms, 100 k-points, further k-points of its own for the field's response): 22 s on 16 vCPUs (AMD EPYC).", "pydefect, finite-size charge corrections, 8 runs: 2 to 3 s each on 4 vCPUs, summing to 19 s.", "Its runs, timed or not, include those on the perfect crystal, and the semilocal search for the defect's structures."]}}